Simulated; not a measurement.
{"material": "amorphous SiO₂/largely crystalline HfO₂ with an oxide layer of 50% Ce and 50% W", "family": "dipole layers between amorphous silica and largely crystalline hafnia", "design": {"dopant": "Ce", "codopant": "W", "share": 50}, "added_cations_1e14_per_cm2": {"Ce": 3.63, "W": 3.63}, "method": "Learned potentials made this structure. NEP89 quenched the two films, and PET-MAD relaxed them, and then, with every mass set to 25 u, melted the middle of the stack at 5000 K, held it at 3200 K for 4.5 ps, cooled it to 1400 K in 9 ps and then to 100 K, and relaxed it. r²SCAN at 500 eV (PAW, Γ point, dipole correction) then relaxed it for up to 12 steps, towards 0.12 eV/Å. Atoms tagged 0 stayed where the potentials put them, and those tagged 2 moved as one body. The undoped stacks' and crystalline oxides' values were calculated beforehand in the DFT code, with the same PAW files. A threshold shift is the vacuum step of a blank, which is the same stack with a layer of HfO₂, less this stack's.", "check_against_measurements": "This method missed its check: for six elements, differences between mean shifts were 0.32 V off, where 0.25 was allowed and predicting no change gives 0.44. That supports a large change's direction, and not its size. The other quantities are unchecked. No measured shift was compared for Ce. No measured shift was compared for W.", "limits": "There is no silicon channel, gate metal or fixed charge, and the layer was put at the interface by hand. The potentials have no explicit long-range electrostatics. PET-MAD's energies favour large dipoles more than r²SCAN's do, so it probably exaggerates differences between layers. The slab's free faces can set its gap. The melt's height is fixed by an assumed volume for each oxide, which the added thickness mostly repeats.", "note": "This is one small glass. Its step scatters from glass to glass by 0.6 to 1.2 V, depending on the layer, so only the mean of many is a prediction. A state's shares are as the DFT code divides it among the atoms, and another division would give other shares.", "zero_of_the_shifts": "The blank only adds HfO₂ to HfO₂, which should shift nothing, yet its vacuum step lies 0.26 ± 0.05 V from that of the stack with no layer, for an unknown cause. So the zero of these shifts is unsure by about that much, and those from the blank were mostly more negative than the measured ones.", "threshold_shift_of_all_cells_V": {"mean": -0.465, "standard_error": 0.059, "cells": 124, "mean_from_the_stack_with_no_layer": -0.196}, "r2SCAN": {"vacuum_step_hafnia_less_silica_eV": -1.102, "slab_gap_eV": 1.176, "highest_filled_state_shares": {"O": 0.95, "Si": 0.0, "Hf": 0.05, "Ce": 0.0, "W": 0.0}, "lowest_empty_state_shares": {"O": 0.04, "Si": 0.0, "Hf": 0.0, "Ce": 0.96, "W": 0.0}, "threshold_shift_V": -0.897, "largest_force_left_eV_per_angstrom": 0.073, "dopants": {"Ce": {"effective_coordination_number": 3.97, "oxygen_bond_angstrom": 2.171, "share_of_its_oxygens_on_Si": 0.25, "share_of_its_oxygens_on_Hf": 0.38}, "W": {"effective_coordination_number": 4.75, "oxygen_bond_angstrom": 1.85, "share_of_its_oxygens_on_Si": 0.05, "share_of_its_oxygens_on_Hf": 0.58}}, "Si_O_Si_bridges": 43, "oxygens_on_one_Si": 10, "O_O_bonds": 0}, "HSE06_on_that_structure": {"vacuum_step_hafnia_less_silica_eV": -1.183, "slab_gap_eV": 2.642}, "structure_from_the_learned_potentials": {"cell_angstrom": [10.5, 10.5, 30.0], "elements": "O O O O Si O O Si O O O Si O O Si O O Si O O O O O O O O O O Si O Si O Si O O Si O Si O O O O Si O Si O O Si O O Si Si Si O O Si O O O O O Si Si O Si Si O Si Si Si O O O O O O O O O O O Hf Hf O Hf Hf O O O O O O O O O O O O O Hf O Hf O Hf O O O Hf O O O O Hf O O O O O Hf O Hf O Hf Hf Hf Hf Hf Hf Hf Hf O O O Hf Hf O O Hf O O O Hf O Hf Ce O O O O O O O O O Ce O O O O Ce O O W W O O W O Ce W O O", "tags": "1011110101001111001100110100100110001000100101010101011100000001010010011121111122212121112221212222221212111222111122121121111121221222222211121111111111111111111111111111", "positions_angstrom": [[1.541, 9.714, 9.304], [8.316, 8.392, 5.386], [6.588, 3.082, 9.978], [10.046, 2.627, 12.19], [2.461, 3.086, 13.773], [7.269, 1.926, 12.384], [6.318, 6.711, 5.207], [3.904, 2.212, 11.573], [1.421, 1.264, 5.461], [6.278, 0.507, 10.257], [6.534, 1.057, 5.886], [5.37, 5.598, 5.899], [0.871, 7.418, 13.466], [4.404, 4.908, 9.331], [8.491, 8.743, 11.449], [1.904, 4.597, 13.854], [9.181, 1.003, 5.527], [1.27, 0.757, 8.758], [10.05, 8.934, 11.677], [8.712, 1.375, 10.294], [0.269, 9.429, 5.662], [5.67, 9.144, 5.694], [7.979, 7.256, 12.024], [3.161, 7.396, 9.04], [2.613, 5.385, 7.502], [6.422, 5.611, 10.707], [7.86, 4.992, 8.063], [8.038, 2.604, 7.244], [5.55, 4.308, 10.308], [3.978, 0.631, 5.662], [2.709, 4.539, 6.118], [9.005, 6.024, 10.135], [2.689, 8.716, 9.908], [3.137, 3.019, 6.415], [5.168, 0.045, 7.959], [8.206, 8.943, 8.286], [4.064, 9.551, 10.109], [0.126, 0.5, 6.044], [1.202, 4.577, 5.525], [2.591, 0.856, 7.831], [6.088, 5.036, 16.788], [9.595, 8.329, 7.707], [6.825, 8.054, 5.968], [5.174, 7.172, 12.708], [2.78, 1.459, 6.33], [0.864, 1.702, 9.983], [8.992, 4.563, 5.724], [7.919, 5.78, 11.325], [10.44, 6.802, 5.733], [4.591, 1.073, 12.483], [10.389, 5.257, 6.206], [0.984, 8.652, 12.423], [3.793, 6.082, 8.342], [1.422, 9.982, 13.199], [9.654, 3.651, 9.738], [7.197, 1.734, 10.77], [3.939, 5.173, 5.23], [8.042, 10.459, 7.72], [7.034, 8.044, 7.597], [0.086, 0.824, 7.657], [4.993, 6.322, 7.299], [9.786, 8.22, 6.092], [7.77, 4.099, 6.713], [8.135, 8.881, 9.886], [9.235, 4.966, 8.932], [4.845, 0.337, 9.536], [6.305, 4.276, 6.055], [5.329, 0.082, 6.336], [9.995, 2.342, 10.611], [7.97, 1.132, 6.608], [10.423, 5.112, 7.841], [2.08, 8.197, 11.304], [3.534, 7.114, 16.991], [10.036, 3.689, 21.124], [5.699, 7.197, 24.739], [9.568, 7.249, 21.115], [0.789, 5.41, 16.529], [1.7, 2.448, 19.339], [4.129, 10.408, 21.13], [2.306, 9.044, 19.137], [8.461, 1.945, 22.977], [1.741, 8.942, 24.365], [4.328, 0.194, 23.266], [3.812, 3.693, 21.117], [9.575, 3.696, 23.266], [0.097, 1.751, 20.558], [5.739, 5.44, 22.783], [7.042, 7.781, 20.345], [4.983, 9.356, 18.368], [9.166, 4.565, 14.889], [8.14, 7.192, 24.791], [2.889, 0.193, 24.79], [3.212, 5.444, 22.978], [1.547, 2.108, 14.668], [0.448, 7.195, 24.737], [2.787, 10.171, 15.898], [5.699, 3.693, 24.741], [0.491, 8.942, 22.78], [2.889, 3.693, 24.793], [1.74, 5.443, 24.365], [8.14, 0.193, 24.789], [6.993, 8.942, 24.366], [5.459, 0.885, 16.249], [1.741, 1.941, 24.365], [5.682, 9.275, 14.494], [0.489, 5.444, 22.779], [9.544, 0.105, 21.198], [5.534, 8.959, 20.346], [4.531, 5.723, 18.963], [3.212, 1.944, 22.977], [8.463, 8.942, 22.976], [8.46, 5.444, 22.975], [2.197, 8.991, 21.06], [9.679, 8.882, 18.7], [4.682, 1.643, 19.004], [9.838, 9.438, 15.051], [8.14, 3.695, 24.793], [5.739, 1.935, 22.783], [3.383, 5.651, 20.625], [0.489, 1.934, 22.781], [1.127, 0.227, 15.015], [1.713, 0.496, 20.948], [6.992, 1.941, 24.367], [1.19, 3.996, 17.954], [8.662, 3.05, 13.586], [0.104, 5.619, 20.591], [6.17, 0.704, 18.112], [3.182, 9.011, 17.424], [4.326, 3.694, 23.269], [3.357, 1.8, 20.41], [2.889, 7.193, 24.791], [5.74, 8.941, 22.783], [10.173, 3.077, 17.011], [9.578, 0.194, 23.264], [6.992, 5.443, 24.367], [3.212, 8.943, 22.976], [0.449, 3.695, 24.735], [4.327, 7.195, 23.266], [5.699, 0.194, 24.739], [0.448, 0.194, 24.737], [8.182, 10.3, 17.113], [8.637, 8.974, 20.338], [4.168, 7.518, 21.104], [9.577, 7.194, 23.264], [5.535, 4.854, 13.877], [1.835, 5.071, 19.545], [9.541, 1.514, 18.927], [7.46, 2.256, 17.582], [4.054, 3.067, 14.235], [1.738, 6.964, 21.041], [2.472, 2.6, 12.193], [7.0, 6.759, 14.553], [3.212, 4.088, 17.232], [0.171, 0.355, 16.892], [5.678, 1.197, 14.291], [1.05, 8.265, 16.721], [7.474, 9.474, 12.499], [8.892, 7.336, 16.599], [8.015, 4.668, 12.449], [1.797, 6.35, 15.001], [8.912, 1.725, 15.186], [4.749, 3.69, 11.619], [9.828, 8.854, 16.782], [9.067, 1.489, 17.086], [4.086, 5.681, 15.182], [9.942, 5.079, 18.726], [4.403, 5.435, 17.147], [6.998, 10.312, 19.844], [8.834, 5.088, 16.741], [6.465, 8.07, 13.48], [3.974, 1.674, 10.02], [6.712, 3.296, 14.491]]}, "structure_after_r2SCAN": {"cell_angstrom": [10.5, 10.5, 30.0], "elements": "O O O O Si O O Si O O O Si O O Si O O Si O O O O O O O O O O Si O Si O Si O O Si O Si O O O O Si O Si O O Si O O Si Si Si O O Si O O O O O Si Si O Si Si O Si Si Si O O O O O O O O O O O Hf Hf O Hf Hf O O O O O O O O O O O O O Hf O Hf O Hf O O O Hf O O O O Hf O O O O O Hf O Hf O Hf Hf Hf Hf Hf Hf Hf Hf O O O Hf Hf O O Hf O O O Hf O Hf Ce O O O O O O O O O Ce O O O O Ce O O W W O O W O Ce W O O", "tags": "1011110101001111001100110100100110001000100101010101011100000001010010011121111122212121112221212222221212111222111122121121111121221222222211121111111111111111111111111111", "positions_angstrom": [[1.532, 9.705, 9.272], [8.316, 8.392, 5.386], [6.654, 3.129, 9.933], [10.025, 2.713, 12.157], [2.497, 3.481, 13.588], [7.237, 1.996, 12.375], [6.318, 6.711, 5.207], [3.873, 2.367, 11.461], [1.421, 1.264, 5.461], [6.248, 0.568, 10.272], [6.534, 1.057, 5.886], [5.37, 5.598, 5.899], [0.887, 7.795, 13.533], [4.415, 4.889, 9.296], [8.497, 8.817, 11.426], [2.139, 5.05, 13.622], [9.181, 1.003, 5.527], [1.27, 0.757, 8.758], [10.05, 9.053, 11.607], [8.711, 1.364, 10.318], [0.269, 9.429, 5.662], [5.67, 9.144, 5.694], [7.995, 7.332, 11.994], [3.172, 7.391, 9.085], [2.613, 5.385, 7.502], [6.446, 5.701, 10.586], [7.86, 4.992, 8.063], [8.038, 2.604, 7.244], [5.613, 4.356, 10.239], [3.978, 0.631, 5.662], [2.709, 4.539, 6.118], [9.05, 6.032, 10.135], [2.698, 8.747, 9.906], [3.137, 3.019, 6.415], [5.168, 0.045, 7.959], [8.206, 8.943, 8.286], [4.048, 9.62, 10.094], [0.126, 0.5, 6.044], [1.202, 4.577, 5.525], [2.591, 0.856, 7.831], [6.214, 5.407, 16.824], [9.595, 8.329, 7.707], [6.825, 8.054, 5.968], [5.238, 7.25, 12.628], [2.78, 1.459, 6.33], [0.863, 1.69, 9.994], [8.992, 4.563, 5.724], [7.907, 5.87, 11.276], [10.44, 6.802, 5.733], [4.396, 1.183, 12.42], [10.389, 5.257, 6.206], [0.981, 8.935, 12.386], [3.793, 6.082, 8.342], [1.326, 10.357, 13.038], [9.639, 3.63, 9.698], [7.2, 1.778, 10.763], [3.939, 5.173, 5.23], [8.042, 10.459, 7.72], [7.034, 8.044, 7.597], [0.086, 0.824, 7.657], [4.993, 6.322, 7.299], [9.786, 8.22, 6.092], [7.77, 4.099, 6.713], [8.1, 8.902, 9.878], [9.235, 4.966, 8.932], [4.832, 0.397, 9.515], [6.305, 4.276, 6.055], [5.329, 0.082, 6.336], [9.989, 2.347, 10.593], [7.97, 1.132, 6.608], [10.423, 5.112, 7.841], [2.106, 8.349, 11.354], [3.734, 7.627, 16.764], [10.084, 4.242, 20.972], [5.728, 7.77, 24.596], [9.594, 7.788, 20.993], [0.845, 5.759, 16.281], [1.756, 2.975, 19.216], [4.191, 10.978, 20.985], [2.432, 9.634, 18.971], [8.49, 2.519, 22.834], [1.77, 9.516, 24.222], [4.356, 0.767, 23.123], [3.856, 4.252, 20.971], [9.604, 4.269, 23.123], [0.177, 2.294, 20.465], [5.768, 6.014, 22.64], [7.078, 8.327, 20.242], [5.043, 9.865, 18.247], [9.058, 4.745, 14.791], [8.169, 7.765, 24.648], [2.918, 0.766, 24.647], [3.241, 6.017, 22.835], [1.55, 2.578, 14.502], [0.477, 7.769, 24.594], [2.717, 10.575, 15.633], [5.728, 4.266, 24.598], [0.52, 9.515, 22.637], [2.918, 4.266, 24.65], [1.77, 6.016, 24.222], [8.169, 0.766, 24.646], [7.022, 9.516, 24.224], [5.389, 1.092, 16.193], [1.77, 2.514, 24.222], [5.571, 9.421, 14.387], [0.518, 6.017, 22.636], [9.589, 0.667, 21.066], [5.565, 9.492, 20.216], [4.595, 6.325, 18.876], [3.241, 2.518, 22.834], [8.492, 9.516, 22.833], [8.49, 6.018, 22.832], [2.257, 9.544, 20.894], [9.772, 9.298, 18.649], [4.777, 2.211, 18.876], [9.928, 9.725, 15.016], [8.169, 4.268, 24.65], [5.768, 2.508, 22.64], [3.409, 6.212, 20.51], [0.518, 2.508, 22.638], [0.997, 0.706, 14.823], [1.777, 1.05, 20.836], [7.021, 2.515, 24.224], [1.237, 4.512, 17.843], [8.652, 3.145, 13.552], [0.139, 6.177, 20.443], [6.217, 1.193, 18.014], [3.245, 9.522, 17.221], [4.355, 4.268, 23.126], [3.432, 2.356, 20.28], [2.918, 7.766, 24.648], [5.769, 9.514, 22.64], [10.226, 3.5, 16.954], [9.606, 0.768, 23.121], [7.021, 6.016, 24.224], [3.241, 9.517, 22.833], [0.478, 4.268, 24.592], [4.356, 7.768, 23.124], [5.728, 0.768, 24.596], [0.477, 0.767, 24.594], [8.322, 10.648, 17.007], [8.675, 9.512, 20.244], [4.173, 8.1, 20.965], [9.606, 7.767, 23.121], [5.622, 4.978, 13.806], [1.881, 5.59, 19.438], [9.612, 1.921, 18.825], [7.577, 2.609, 17.287], [4.073, 3.318, 14.105], [1.759, 7.536, 20.866], [2.478, 2.939, 12.024], [7.039, 6.983, 14.549], [3.283, 4.645, 17.182], [0.326, 0.684, 16.848], [5.47, 1.352, 14.22], [1.184, 8.579, 16.724], [7.497, 9.573, 12.474], [9.009, 7.664, 16.568], [7.909, 4.761, 12.414], [1.998, 6.738, 14.909], [9.332, 1.922, 15.043], [4.85, 3.749, 11.569], [9.956, 9.172, 16.751], [9.241, 1.804, 17.024], [4.29, 5.967, 15.107], [10.017, 5.588, 18.562], [4.539, 5.93, 17.089], [7.044, 10.856, 19.722], [8.824, 5.402, 16.625], [6.454, 8.226, 13.437], [3.982, 1.776, 9.932], [6.706, 3.352, 14.465]]}, "run_times": ["melt and quench of 2 cells with the learned potential PET-MAD, 64 runs (172 atoms): 3,196 to 5,453 s each on 4 vCPUs (AMD EPYC).", "r²SCAN relaxation, 128 runs (172 atoms): 432 to 8,788 s each on 16 vCPUs (AMD EPYC, Intel Xeon).", "HSE06 single point, 4 runs (172 atoms): 599 to 1,943 s each on 16 vCPUs (AMD EPYC, Intel Xeon)."]}